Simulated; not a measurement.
{"material": "Pd(111) on MgTiO₃(10−14) (ilmenite structure)", "family": "metal films on oxides and halides", "design": {"metal": "Pd(111)", "substrate": "MgTiO3(10-14)"}, "interface": "Pd(111) on MgTiO₃(10−14) (ilmenite structure)", "metal_structure": "fcc", "model": "A clean film on a clean face, at 0 K. It is strained to a common cell with at least six of its atoms to a layer, and never to a smaller one or a multiple of that, even where the two lattices match, so it usually meets the face at many different sites. The work of adhesion is the work to part them, or twice the metal's surface energy if that is less. The contact angle follows from it by the Young–Dupré equation.", "method": "r²SCAN+rVV10 with PAW at 450 eV, in the DFT code. The learned potential PET-MAD searched for the face's reconstruction and the film's placing, and DFT relaxed the lowest that it found, with the ceramic's lower half held and the film's outer layers rigid. There is no dipole correction. Each material's crystal and surface energy, and an insulator's band edges, were calculated once beforehand, and aren't among this design's timed runs.", "check_against_measurements": {"summary": "The work of adhesion was compared with published wetting, mostly read at second hand (Harding 1970, Ogino 1973, Li 1992, Gladkikh 2015, and others). Nearly all is of liquid drops, whose works were divided by 0.78, the median ratio of the liquids' measured tensions to the calculated surface energies. On 46 pairs, changes were 0.73 J/m² off, against 0.84 for predicting none, but changes of substrate alone were no better than predicting none, and Fe, Co and Ni on silica came out about 1 J/m² too low. So the least change is supported only for a change of metal. A single contact angle, fitted to all pairs, does better, at 0.60. Pairs that reacted in the laboratory were left out, though some are allowed here, such as Ti on MgO. The angle was not scored, and the height and the barrier are unchecked. Three pairs that were found later, on Y₂O₃ and BaTiO₃, were missed by 0.4 to 0.6 J/m², and leave those figures nearly as they are. Only 16 of the listed crystals were compared, so the rest are unchecked, as are films of Sb, Bi and compounds.", "properties": {"work of adhesion": {"bar": "missed, with an error in a change of 0.73 J/m² where at most 0.45 was allowed, and 73% of signs right where 80% were needed", "least_change_taken_as_resolved": "0.8 J/m²"}}, "failed": {"a work of adhesion's change between two substrates": "an error in a change of 0.68 J/m², against a bar of 0.45 and 0.60 for predicting no change"}}, "warnings": ["There is no Hubbard U, and no spin unless the metal is a magnet, so electrons that pass to the oxide's cations are poorly described."], "work_of_adhesion_J_per_m2": 1.09, "work_to_part_J_per_m2": 1.09, "work_to_part_before_sides_relax_J_per_m2": 1.3, "work_to_part_by_PET_MAD_J_per_m2": 0.73, "given_back_as_sides_relax_J_per_m2": {"film": 0.05, "ceramic": 0.15}, "contact_angle_degrees": 115, "metal_surface_energy_J_per_m2": 1.89, "ceramic_surface_energy_mean_of_both_faces_J_per_m2": 1.35, "first_layer_above_highest_ceramic_atom_angstrom": 1.74, "first_layer_to_nearest_ceramic_atom": {"Pd–O": {"least_angstrom": 2.03, "mean_angstrom": 2.65, "film_atoms": 11, "film_atoms_near_the_least": 5, "near_means_within_angstrom": 0.35}, "Pd–Mg": {"least_angstrom": 2.72, "mean_angstrom": 3.42, "film_atoms": 11, "film_atoms_near_the_least": 3, "near_means_within_angstrom": 0.35}, "Pd–Ti": {"least_angstrom": 2.97, "mean_angstrom": 3.5, "film_atoms": 11, "film_atoms_near_the_least": 4, "near_means_within_angstrom": 0.35}}, "in_the_top_angstrom_of_a_cell_of_the_bare_face": "3 O and 1 Ti", "area_angstrom2": 74.9, "film_principal_strains": [0.0463, -0.0073], "angle_as_laid_between_film_shortest_in_plane_bond_and_face_shortest_repeat_degrees": 13.8, "k_mesh": [4, 3, 1], "electron_barrier_with_HSE06_edges_eV": 1.68, "ceramic_HSE06_gap_on_its_mesh_eV": 5.34, "barrier_range_over_the_middle_atoms_eV": 0.17, "barrier_definition": "The bulk's HSE06 conduction edge, lined up on the electrostatic potential at the slab's middle atoms, less the slab's r²SCAN+rVV10 Fermi level. The range is the span of those atoms' line-ups. That span is between single sites of a thin, relaxed slab, and isn't the mean's error. In 173 test designs the innermost atoms alone moved the mean by at most about 0.25 eV.", "bulk_HSE06_and_r2SCAN_edges_seconds_on_16_CPUs": 20, "crystals": ["MgTiO₃ is indexed in R-3, with a = 5.043 Å, c = 13.833 Å, as DFT relaxed it. It started from the Crystallography Open Database's entry 9003758, which PET-MAD relaxed first."], "structure_relaxed_by_PET_MAD": {"cell_angstrom": [[-6.145, 4.172, 0.0], [-5.666, -8.345, 0.0], [0.0, 0.0, 29.92]], "elements": ["O", "O", "O", "O", "O", "O", "Mg", "Mg", "Ti", "Ti", "Ti", "Ti", "Mg", "Mg", "O", "O", "O", "O", "O", "O", "O", "O", "O", "O", "O", "O", "Mg", "Mg", "Ti", "Ti", "Ti", "Ti", "Mg", "Mg", "O", "O", "O", "O", "O", "O", "O", "O", "O", "O", "O", "O", "Mg", "Mg", "Ti", "Ti", "Ti", "Ti", "Mg", "Mg", "O", "O", "O", "O", "O", "O", "O", "O", "O", "O", "O", "O", "Mg", "Mg", "Ti", "Ti", "Ti", "Ti", "Mg", "Mg", "O", "O", "O", "O", "O", "O", "Pd", "Pd", "Pd", "Pd", "Pd", "Pd", "Pd", "Pd", "Pd", "Pd", "Pd", "Pd", "Pd", "Pd", "Pd", "Pd", "Pd", "Pd", "Pd", "Pd", "Pd", "Pd", "Pd", "Pd", "Pd", "Pd", "Pd", "Pd", "Pd", "Pd", "Pd", "Pd", "Pd", "Pd", "Pd", "Pd", "Pd", "Pd", "Pd", "Pd", "Pd", "Pd", "Pd", "Pd"], "positions_angstrom": [[-3.767, -1.721, 5.5], [-6.6, -5.894, 5.5], [-6.463, -0.955, 6.184], [-9.296, -5.127, 6.184], [-1.374, -0.049, 6.15], [-4.207, -4.221, 6.15], [-8.418, -0.275, 6.618], [-11.251, -4.447, 6.618], [-5.261, -2.33, 6.478], [-8.094, -6.502, 6.478], [-2.669, -1.131, 6.797], [-5.502, -5.304, 6.797], [-5.741, 0.718, 7.056], [-8.574, -3.455, 7.056], [-3.748, 0.54, 7.119], [-6.582, -3.632, 7.119], [-7.707, 1.461, 7.176], [-10.54, -2.712, 7.176], [-4.351, -1.933, 8.0], [-7.184, -6.106, 8.0], [-5.585, 2.595, 8.139], [-8.418, -1.578, 8.139], [-2.118, -0.743, 8.873], [-4.951, -4.915, 8.873], [-6.142, 0.107, 8.94], [-8.975, -4.065, 8.94], [-4.131, -0.222, 9.203], [-6.964, -4.394, 9.203], [-7.271, 1.909, 9.178], [-10.104, -2.263, 9.178], [-7.402, -1.072, 9.631], [-4.57, 3.1, 9.631], [-4.343, -3.133, 9.638], [-7.176, -7.305, 9.638], [-8.5, 0.7, 9.895], [-11.334, -3.472, 9.895], [-3.553, 1.576, 9.95], [-6.386, -2.596, 9.95], [-6.227, 2.367, 10.678], [-9.06, -1.806, 10.678], [-4.19, -1.39, 10.856], [-7.022, -5.563, 10.856], [-6.856, -0.609, 11.598], [-9.69, -4.781, 11.596], [-1.92, 0.281, 11.632], [-4.755, -3.888, 11.635], [-8.904, -0.051, 11.877], [-6.07, 4.115, 11.88], [-5.842, -2.129, 11.933], [-8.676, -6.302, 11.924], [-3.168, -0.902, 12.34], [-6.007, -5.071, 12.343], [-6.248, 1.19, 12.326], [-9.088, -2.978, 12.323], [-4.257, 0.85, 12.639], [-7.095, -3.316, 12.643], [-2.146, -2.428, 12.651], [-4.996, -6.607, 12.655], [-4.831, -1.652, 13.444], [-7.663, -5.82, 13.428], [-6.051, 2.926, 13.531], [-8.911, -1.248, 13.518], [-2.677, -0.461, 14.356], [-5.537, -4.641, 14.361], [-6.652, 0.425, 14.356], [-9.5, -3.742, 14.357], [-4.668, 0.173, 14.59], [-7.531, -4.0, 14.589], [-1.619, -2.029, 14.623], [-4.467, -6.208, 14.618], [-7.958, -0.79, 15.022], [-5.096, 3.347, 15.046], [-4.874, -2.91, 15.09], [-1.991, 1.272, 15.059], [-2.852, -3.17, 15.332], [-5.689, -7.355, 15.388], [-3.96, 1.91, 15.374], [-6.872, -2.258, 15.396], [-6.666, 2.663, 15.98], [-9.529, -1.473, 15.963], [-11.609, -5.817, 17.886], [-15.061, -2.383, 17.58], [-12.286, -3.133, 17.688], [-13.725, -7.725, 17.787], [-10.976, -8.503, 17.674], [-14.412, -5.036, 17.754], [-15.882, -9.58, 17.86], [-12.973, -10.411, 17.667], [-16.452, -6.938, 17.809], [-15.17, -12.256, 17.754], [-18.61, -8.867, 17.629], [-12.843, -4.695, 19.998], [-10.066, -5.475, 19.972], [-13.508, -2.072, 19.882], [-14.91, -6.615, 20.014], [-12.172, -7.392, 19.995], [-15.583, -3.948, 19.938], [-17.04, -8.539, 19.974], [-14.239, -9.299, 19.977], [-17.67, -5.86, 19.98], [-16.398, -11.186, 19.992], [-13.608, -11.939, 19.957], [-14.003, -3.611, 22.173], [-11.253, -4.37, 22.173], [-8.503, -5.128, 22.173], [-16.107, -5.508, 22.173], [-13.357, -6.266, 22.173], [-10.607, -7.025, 22.173], [-18.211, -7.404, 22.173], [-15.461, -8.163, 22.173], [-12.711, -8.921, 22.173], [-17.565, -10.059, 22.173], [-14.815, -10.818, 22.173], [-11.739, -5.887, 24.42], [-15.135, -2.473, 24.42], [-12.385, -3.232, 24.42], [-13.843, -7.783, 24.42], [-11.093, -8.542, 24.42], [-14.489, -5.128, 24.42], [-15.947, -9.68, 24.42], [-13.197, -10.439, 24.42], [-16.593, -7.025, 24.42], [-15.301, -12.335, 24.42], [-18.697, -8.921, 24.42]]}, "structure_relaxed_by_DFT": {"cell_angstrom": [[-6.145, 4.172, 0.0], [-5.666, -8.345, 0.0], [0.0, 0.0, 29.92]], "elements": ["O", "O", "O", "O", "O", "O", "Mg", "Mg", "Ti", "Ti", "Ti", "Ti", "Mg", "Mg", "O", "O", "O", "O", "O", "O", "O", "O", "O", "O", "O", "O", "Mg", "Mg", "Ti", "Ti", "Ti", "Ti", "Mg", "Mg", "O", "O", "O", "O", "O", "O", "O", "O", "O", "O", "O", "O", "Mg", "Mg", "Ti", "Ti", "Ti", "Ti", "Mg", "Mg", "O", "O", "O", "O", "O", "O", "O", "O", "O", "O", "O", "O", "Mg", "Mg", "Ti", "Ti", "Ti", "Ti", "Mg", "Mg", "O", "O", "O", "O", "O", "O", "Pd", "Pd", "Pd", "Pd", "Pd", "Pd", "Pd", "Pd", "Pd", "Pd", "Pd", "Pd", "Pd", "Pd", "Pd", "Pd", "Pd", "Pd", "Pd", "Pd", "Pd", "Pd", "Pd", "Pd", "Pd", "Pd", "Pd", "Pd", "Pd", "Pd", "Pd", "Pd", "Pd", "Pd", "Pd", "Pd", "Pd", "Pd", "Pd", "Pd", "Pd", "Pd", "Pd", "Pd"], "positions_angstrom": [[-3.767, -1.721, 5.5], [-6.6, -5.894, 5.5], [-6.463, -0.955, 6.184], [-9.296, -5.127, 6.184], [-1.374, -0.049, 6.15], [-4.207, -4.221, 6.15], [-8.418, -0.275, 6.618], [-11.251, -4.447, 6.618], [-5.261, -2.33, 6.478], [-8.094, -6.502, 6.478], [-2.669, -1.131, 6.797], [-5.502, -5.304, 6.797], [-5.741, 0.718, 7.056], [-8.574, -3.455, 7.056], [-3.748, 0.54, 7.119], [-6.582, -3.632, 7.119], [-7.707, 1.461, 7.176], [-10.54, -2.712, 7.176], [-4.351, -1.933, 8.0], [-7.184, -6.106, 8.0], [-5.585, 2.595, 8.139], [-8.418, -1.578, 8.139], [-2.118, -0.743, 8.873], [-4.951, -4.915, 8.873], [-6.142, 0.107, 8.94], [-8.975, -4.065, 8.94], [-4.131, -0.222, 9.203], [-6.964, -4.394, 9.203], [-7.271, 1.909, 9.178], [-10.104, -2.263, 9.178], [-7.402, -1.072, 9.631], [-4.57, 3.1, 9.631], [-4.343, -3.133, 9.638], [-7.176, -7.305, 9.638], [-8.5, 0.7, 9.895], [-11.334, -3.472, 9.895], [-3.553, 1.576, 9.95], [-6.386, -2.596, 9.95], [-6.227, 2.367, 10.678], [-9.06, -1.806, 10.678], [-4.19, -1.39, 10.856], [-7.022, -5.563, 10.856], [-6.854, -0.61, 11.585], [-9.687, -4.78, 11.587], [-1.917, 0.279, 11.621], [-4.755, -3.893, 11.621], [-8.908, -0.055, 11.877], [-6.072, 4.11, 11.886], [-5.841, -2.132, 11.928], [-8.672, -6.302, 11.923], [-3.162, -0.905, 12.336], [-6.0, -5.075, 12.342], [-6.242, 1.182, 12.318], [-9.084, -2.985, 12.321], [-4.255, 0.848, 12.624], [-7.094, -3.322, 12.63], [-2.146, -2.438, 12.628], [-4.994, -6.617, 12.647], [-4.825, -1.659, 13.427], [-7.657, -5.824, 13.42], [-6.055, 2.918, 13.518], [-8.911, -1.254, 13.496], [-2.674, -0.478, 14.328], [-5.514, -4.647, 14.336], [-6.642, 0.422, 14.315], [-9.5, -3.752, 14.34], [-4.67, 0.164, 14.576], [-7.519, -4.002, 14.586], [-1.603, -2.043, 14.592], [-4.466, -6.222, 14.612], [-7.946, -0.799, 14.99], [-5.088, 3.334, 15.038], [-4.848, -2.914, 15.066], [-2.004, 1.254, 15.036], [-2.833, -3.192, 15.306], [-5.701, -7.362, 15.361], [-3.96, 1.902, 15.331], [-6.853, -2.259, 15.342], [-6.682, 2.666, 15.955], [-9.494, -1.509, 15.937], [-11.51, -5.765, 17.816], [-14.975, -2.344, 17.568], [-12.231, -3.102, 17.633], [-13.702, -7.686, 17.701], [-10.933, -8.443, 17.656], [-14.38, -4.994, 17.712], [-15.88, -9.52, 17.802], [-12.928, -10.358, 17.608], [-16.438, -6.881, 17.772], [-15.114, -12.221, 17.72], [-18.573, -8.824, 17.612], [-12.823, -4.685, 19.925], [-10.048, -5.462, 19.927], [-13.476, -2.054, 19.844], [-14.894, -6.593, 19.946], [-12.168, -7.363, 19.919], [-15.564, -3.925, 19.894], [-17.025, -8.508, 19.921], [-14.234, -9.27, 19.9], [-17.678, -5.826, 19.928], [-16.391, -11.167, 19.932], [-13.593, -11.904, 19.907], [-14.019, -3.611, 22.102], [-11.269, -4.37, 22.102], [-8.519, -5.129, 22.102], [-16.122, -5.508, 22.102], [-13.373, -6.267, 22.102], [-10.623, -7.025, 22.102], [-18.226, -7.404, 22.102], [-15.477, -8.163, 22.102], [-12.727, -8.922, 22.102], [-17.58, -10.06, 22.102], [-14.831, -10.818, 22.102], [-11.755, -5.887, 24.348], [-15.15, -2.473, 24.348], [-12.401, -3.232, 24.348], [-13.859, -7.784, 24.348], [-11.109, -8.542, 24.348], [-14.504, -5.129, 24.348], [-15.963, -9.68, 24.348], [-13.213, -10.439, 24.348], [-16.608, -7.025, 24.348], [-15.317, -12.336, 24.348], [-18.712, -8.922, 24.348]]}, "run_times": ["search of a film's placings with PET-MAD (124 atoms): 96 s on 16 vCPUs (AMD EPYC).", "r²SCAN+rVV10 relaxation of a slab, 5 runs (44 to 124 atoms): 34 to 474 s each on 16 vCPUs (AMD EPYC).", "r²SCAN+rVV10 levels of a slab (124 atoms): 291 s on 16 vCPUs (Intel Xeon)."]}